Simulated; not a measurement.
{"formula": "CaFe2Si2", "space_group": "I4/mmm", "property": "surface energy and work function", "of": {"face": "(1 0 1)", "terminations": ["Ca, with Fe at 0.84 Å beneath it as cut", "Fe, with Si at 0.60 Å beneath it as cut"]}, "method": {"name": "r²SCAN on a slab", "program": "dft", "known_error": "In our r²SCAN tests on four faces of Fe and Ni, work functions were 0.25 to 1.0 eV too low, and Fe's mean surface energy matched measurement; other magnets' are untested."}, "notes": ["The slab was started in the crystal's magnetic order, and no other was tried at the face.", "The surface stress is rough: in our test on one face of a metal, it went from 0.8 to 1.9 N/m with the mesh and the thickness.", "The moments are sizes, for each element's outermost atoms, however deep those lie. Each is within a sphere whose radius is about 0.4 of its atom's shortest bond, so a change in that bond at the face changes the value by that alone.", "The cut breaks 18.7 Ca–Fe (3.17 to 3.35 Å), 18.7 Ca–Si (3.01 to 3.04 Å), 9.3 Fe–Fe (2.64 Å) and 9.3 Fe–Si (2.38 Å) bonds per nm², for the two new faces together.", "The slab's two sides differ, so its energy and stress are their means, and any pair of numbers is in the order of the terminations.", "The slab is bare and stoichiometric. A learned potential (PET-OMat) chose its cut and starting positions, from which r²SCAN relaxed it, with its middle held. A reconstruction may have been missed, and no other thickness was tried.", "The remaining notes are on the crystal's structure and ground state.", "r²SCAN puts the magnetic metals Cr, Fe and Co too low in energy beside many of their compounds, so one that has been made can seem unstable, most of all where that element is among its competing phases.", "r²SCAN can give a metal moments that are too large, or that the real one lacks, and can choose the wrong order."], "caution": "The crystal's structure or ground state is in some doubt; see the notes after the results.", "values": {"mean_surface_energy_J_per_m2": 1.72, "work_function_eV": [2.31, 4.28], "mean_tensile_surface_stress_averaged_over_directions_N_per_m": -0.3, "outer_atoms_move_out_from_slab_middle_A": [{"Ca": -0.09}, {"Fe": -0.33}], "moment_within_spheres_of_topmost_atoms_μB": [{"Fe": 2.35}, {"Fe": 2.79}], "their_moment_within_spheres_in_the_crystal_μB": [{"Fe": 2.35}, {"Fe": 2.35}]}, "structure": {"cell": {"a": 3.896, "c": 10.415}, "sites": [["Ca", "2a", 0, 0, 0], ["Fe", "4d", 0, 0.5, 0.25], ["Si", "4e", 0, 0, 0.3796]], "relaxed_in": "r²SCAN", "starting_structure": "a calculated one from the Materials Project", "slab": {"atoms": 20, "thickness_A": 14.8, "surface_cell": {"a": 3.88, "b": 5.85, "gamma": 109.4}}}, "ground_state": {"method": "r²SCAN", "program": "dft", "energy_above_hull_meV_per_atom": 33, "magnetic_order": "antiferromagnetic"}, "notes_on_the_results": {"notes": ["Another cut of this face gives 1.66 J/m².", "The remaining notes are on the crystal's structure and ground state.", "In its magnetic order, a distortion strains the crystal by up to 1.4% and shifts atoms by up to 0.08 Å, which is averaged out in the structure that is given."]}, "run_times": {"this_property": ["The learned potential PET-OMat, first guess at the structure, which DFT may not use (10 atoms): 14 s on 4 vCPUs (AMD EPYC).", "The learned potential PET-OMat, screening and relaxations of candidate slabs, 4 runs: from 62 s (at most 96 atoms, 1 face) to 3.1 min (at most 96 atoms, 12 faces) on 16 vCPUs, summing to 6.8 min.", "r²SCAN relaxation in a fixed cell, 5 runs (spin-polarised, cell with vacuum): from 46 s to 5.5 min (both of those: 30 atoms, 50 k-points, 6 steps) on 16 vCPUs, summing to 13 min.", "r²SCAN single point, 10 runs (spin-polarised): from 26 s (10 atoms, 1,274 k-points) to 6.3 min (30 atoms, 98 k-points, cell with vacuum) on 16 vCPUs, summing to 29 min.", "Together these used 13 vCPU-hours.", "These runs were for 5 cuts of its faces together."]}}